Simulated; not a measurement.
{"formula": "CrFe2SnC", "space_group": "C2/m", "property": "orbital make-up of the electronic states", "method": {"name": "r²SCAN, with Löwdin's projections of the states", "program": "our DFT code", "known_error": "In our tests on 61 crystals, our DFT code and VASP agreed within 0.05 eV on a centre and 1 point on a share nine times in ten, but another choice of orbitals often changes a share by 10 to 60% of itself, and typically moves a centre by 0.1 eV, or by 0.3 for an early metal's d and 0.7 for a metal's p."}, "notes": ["Our DFT code projects the states on free atoms' orbitals, made orthogonal by Löwdin's method, and our own script averages over energy, so counts and shares are approximate.", "A shell's centre is the mean energy of the middle 80% of its filled states, over all its element's atoms, and its marks are the means around their 10% and 90% points. Its count includes its share of the bonds, so a formally empty shell has one too.", "Energies are from the Fermi level, and states are counted down to −12 eV, or −17 for Cr 3d, Sn 5s, Sn 5p and C 2p. A shell may have gaps between its marks, so its centre is a mean and needn't be a level. Weight in a distant band can pull a mark far out, and the centre too.", "Densities of states are of both spins, and are converged to about 5%, except beside narrow peaks and in dips. Those at the Fermi level are averaged over about 0.1 eV, so beside a steep edge they take in its tail.", "The rest of the states lies in shells that aren't named, such as most elements' outer s, or in no orbital, as between the atoms. Most metals' empty p shells aren't projected on, so their neighbours' counts and shares take in part of that weight.", "These states are calculated without spin–orbit coupling, which would split Sn 5p.", "The remaining notes are on the crystal's structure and ground state.", "r²SCAN puts the magnetic metals Cr, Fe and Co too low in energy beside many of their compounds, so one that has been made can seem unstable, most of all where that element is among its competing phases. r²SCAN puts grey tin, the reference for Sn, about 0.1 eV per atom too far below white tin, the metal (against the real difference in Mehl et al., arXiv:2010.07168). So a metal's formation energy can be about 0.1 eV too high for each Sn atom, as our fit to measured intermetallics also finds, with a wide scatter. That changes its energy above the hull only where elemental Sn is a competing phase.", "r²SCAN can give a metal moments that are too large, or that the real one lacks, and can choose the wrong order."], "values": {"filled_shells": {"Cr 3d": {"electrons_per_atom": 5.2, "centre_eV": -2.13, "lower_mark_eV": -5.7, "upper_mark_eV": -0.4}, "Fe 3d": {"electrons_per_atom": 6.6, "centre_eV": -2.98, "lower_mark_eV": -5.3, "upper_mark_eV": -0.8}, "Sn 5s": {"electrons_per_atom": 1.4, "centre_eV": -8.67, "lower_mark_eV": -9.7, "upper_mark_eV": -4.0}, "Sn 5p": {"electrons_per_atom": 3.1, "centre_eV": -3.93, "lower_mark_eV": -6.7, "upper_mark_eV": -1.2}, "C 2p": {"electrons_per_atom": 3.5, "centre_eV": -4.89, "lower_mark_eV": -6.9, "upper_mark_eV": -2.0}}, "states_at_the_fermi_level_per_eV_per_atom": 0.42, "mean_states_per_eV_per_atom_in_ranges_from_the_fermi_level": {"−1.5 to 0 eV": 0.77, "−0.3 to 0 eV": 0.53, "0 to 0.3 eV": 0.54, "0 to 1.5 eV": 0.66}, "shares_at_the_fermi_level_percent": {"Fe 3d": 51, "Cr 3d": 31, "Sn 5p": 8, "C 2p": 4, "Sn 5s": 1, "the rest": 5}, "states_at_the_fermi_level_per_eV_per_atom_of_its_element": {"Cr 3d": 0.65, "Fe 3d": 0.54, "Sn 5s": 0.017, "Sn 5p": 0.17, "C 2p": 0.078}}, "structure": {"cell": {"a": 5.719, "b": 5.438, "c": 4.095, "beta": 92.19}, "sites": [["Cr", "2a", 0, 0, 0], ["Fe", "4f", 0.25, 0.25, 0.5], ["Sn", "2b", 0, 0.5, 0], ["C", "2c", 0, 0, 0.5]], "relaxed_in": "r²SCAN", "starting_structure": "a calculated one from the Alexandria database"}, "ground_state": {"method": "r²SCAN", "program": "our DFT code", "energy_above_hull_meV_per_atom": 130, "magnetic_order": "antiferromagnetic"}, "notes_on_the_results": {"notes": ["Within 1.5 eV of the Fermi level the density of states, per eV and atom and averaged over about 0.1 eV, is highest (1.00) at the upper end of that range. Within 1.5 eV of the Fermi level it is lowest (0.41) at +0.45 eV.", "The remaining notes are on the crystal's structure and ground state.", "The crystal's relaxation began in space group P4/mmm with 5 atoms in the primitive cell, and didn't keep that symmetry."]}, "run_times": {"this_property": ["Our DFT code, r²SCAN single point with density of states (10 atoms, 648 k-points, 3,584-point k-mesh for the density of states, spin-polarised): 5.3 min on 16 vCPUs (Intel Xeon)."]}}